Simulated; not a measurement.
{"formula": "Ti2Fe2IrPdAl2", "space_group": "P-4m2", "property": "Mössbauer parameters", "of": {"nucleus": "193Ir"}, "method": {"name": "r²SCAN", "program": "dft", "known_error": "These runs use the DFT code's usual PAW data, as the ground state did."}, "notes": ["The hyperfine field rests on the calculated magnetic order, leaves out its orbital and dipolar parts, which can be as large, and isn't given as a value. It has hardly been tested at this nucleus, and may be several times off.", "Spin–orbit coupling is left out, which can move the gradients at and beside Ir. In our tests it moved some heavy elements' by next to nothing, and Bi's in Bi₂Se₃ by over half.", "The gradients are those of the magnetic state, whose order, uneven filling of the orbitals or slight distortion can give a site a gradient or an asymmetry that the structure's symmetry forbids.", "The remaining notes are on the crystal's structure and ground state.", "r²SCAN puts the magnetic metals Cr, Fe and Co too low in energy beside many of their compounds, so one that has been made can seem unstable, most of all where that element is among its competing phases.", "r²SCAN can give a metal moments that are too large, or that the real one lacks, and can choose the wrong order."], "caution": "The crystal's structure or ground state is in some doubt; see the notes after the results.", "values": {"sites": {"Ir": {"isomer_shift_mm_per_s": 1.09, "quadrupole_splitting_mm_per_s": -0.37, "Vzz_1e21_V_per_m2": -2.34, "asymmetry": 0.37, "Vzz_axis": "along c", "contact_hyperfine_field_T": null}}}, "structure": {"cell": {"a": 4.239, "c": 6.007}, "sites": [["Ti", "2g", 0, 0.5, 0.2453], ["Fe", "1a", 0, 0, 0], ["Fe", "1c", 0.5, 0.5, 0.5], ["Ir", "1b", 0.5, 0.5, 0], ["Pd", "1d", 0, 0, 0.5], ["Al", "2g", 0, 0.5, 0.7497]], "relaxed_in": "r²SCAN", "starting_structure": "a calculated one from the Open Quantum Materials Database"}, "ground_state": {"method": "r²SCAN", "program": "dft", "energy_above_hull_meV_per_atom": 46, "magnetic_order": "antiferromagnetic", "kind_of_order_is_decided_in_this_method": false}, "notes_on_the_results": {"notes": ["The parameters are for atoms at rest. Velocities are for the γ ray of 73 keV. The splitting has the sign of eQVzz, for the ground level's tabulated quadrupole moment Q of +751 mb (Stone, IAEA, INDC(NDS)-0833, 2021).", "At Ir the calculation gives a contact hyperfine field of size 22.1 T.", "By Löwdin's projections in the DFT code, Ir's d orbitals hold 8.04 electrons, and dxy + dx²−y² − (dxz + dyz)/2 − dz² is −0.02, with z along the axis of Vzz. These counts move charge from anions to cations, so they compare only between sites with like neighbours, and to about 0.03 electron. A positive imbalance makes Vzz more positive, but uneven p orbitals, which aren't counted, often outweigh it.", "The isomer shift is against Ir metal, from the density at the nucleus by a straight line that is fitted to the measured shifts of 7 sites. So few sites make the known error itself unsure, and five of them are complex ions, which we calculated in salts of our own choice.", "The remaining notes are on the crystal's structure and ground state.", "In its magnetic order, a distortion strains the crystal by up to 0.2%, which is averaged out in the structure that is given."]}, "run_times": {"this_property": ["r²SCAN single point with electric field gradients (16 atoms, 896 k-points, spin-polarised): 3.2 min on 16 vCPUs (Intel Xeon).", "r²SCAN single point with electric field gradients on a coarser k-mesh as a check (16 atoms, 392 k-points, spin-polarised): 12 min on 4 vCPUs (Intel Xeon).", "r²SCAN single point (16 atoms, 392 k-points, spin-polarised): 2.3 min on 16 vCPUs (AMD EPYC).", "Together these used 2.3 vCPU-hours."]}}